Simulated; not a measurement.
{"formula": "AgCuPO4", "space_group": "Pbca", "property": "surface energy and band edges", "of": {"face": "(0 0 1)", "termination": "Cu, with 2 O at 0.63 Å beneath it as cut"}, "method": {"name": "r²SCAN on a slab, with HSE06 for the band edges that are marked so", "program": "dft", "known_error": "Magnets with a gap are untested, and on ten faces of other crystals ionisation energies were on average 0.8 eV too low in r²SCAN and 0.4 eV off in HSE06, and up to 1.7 and 1.1 too low."}, "notes": ["The slab was started in the crystal's magnetic order, and no other was tried at the face.", "The band edges are the crystal's own, and leave out the face's states in the gap.", "The moments are sizes, for each element's outermost atoms, however deep those lie. Each is within a sphere whose radius is about 0.4 of its atom's shortest bond, so a change in that bond at the face changes the value by that alone.", "The cut breaks 18.8 Cu–O (1.94 to 2.04 Å) bonds per nm², for the two new faces together.", "The slab's atoms weren't shaken in DFT, so any distortion that orders the orbitals at the face may have been missed. In our tests with a U on six faces whose ions have a choice of orbitals, shaking lowered two surface energies, by 12 and 23%.", "The slab is bare and stoichiometric. A learned potential (PET-OMat) chose its cut and starting positions, from which r²SCAN relaxed it, with its middle held. A reconstruction may have been missed.", "The remaining notes are on the crystal's structure and ground state.", "r²SCAN binds monovalent Cu in oxides too weakly against divalent Cu and the metal, by about 0.1 eV for each Cu atom in our test against measurement. So it makes Cu₂O unstable against CuO and Cu, though the real one is stable.", "r²SCAN can choose the wrong magnetic order, or give one to a crystal that really has none."], "caution": "Some of these results are doubtful; see the notes after them.", "values": {"surface_energy_J_per_m2": 0.64, "ionisation_energy_eV": 6.94, "electron_affinity_eV": 5.71, "ionisation_energy_hse06_eV": 7.68, "electron_affinity_hse06_eV": 4.53, "gap_at_face_eV": 0.8, "filled_surface_states_above_valence_top_eV": 0.24, "empty_surface_states_below_conduction_bottom_eV": 0.2, "tensile_surface_stress_averaged_over_directions_N_per_m": 0.0, "outer_atoms_move_out_from_slab_middle_A": {"Cu": -0.72}, "moment_within_spheres_of_topmost_atoms_μB": {"Cu": 0.61}, "their_moment_within_spheres_in_the_crystal_μB": {"Cu": 0.69}}, "structure": {"cell": {"a": 5.631, "b": 7.568, "c": 15.859}, "sites": [["Ag", "8c", 0.1356, 0.1744, 0.2166], ["Cu", "8c", 0.1139, 0.6815, 0.5234], ["P", "8c", 0.0964, 0.5196, 0.8893], ["O", "8c", 0.0431, 0.6563, 0.1126], ["O", "8c", 0.0518, 0.1639, 0.5639], ["O", "8c", 0.139, 0.5797, 0.7988], ["O", "8c", 0.1658, 0.5035, 0.4377]], "relaxed_in": "r²SCAN", "starting_structure": "a measured one from the Crystallography Open Database", "slab": {"atoms": 112, "thickness_A": 31.7, "surface_cell": {"a": 5.63, "b": 7.57, "gamma": 90.0}}}, "ground_state": {"method": "r²SCAN", "program": "dft", "energy_above_hull_meV_per_atom": 6, "magnetic_order": "antiferromagnetic"}, "notes_on_the_results": {"notes": ["Relaxing moves Cu atoms by up to 1.1 Å, so the values are of a face that has rearranged, and may no longer end as it was cut.", "Another cut of this face gives 0.58 J/m².", "The remaining notes are on the crystal's structure and ground state.", "Without a U, the gap in r²SCAN of a compound with moments on an open d shell can be several times too narrow."]}, "run_times": {"this_property": ["The learned potential PET-OMat, first guess at the structure, which DFT may not use (56 atoms): 14 s on 4 vCPUs (AMD EPYC).", "The learned potential PET-OMat, screening and relaxations of candidate slabs, 5 runs: from 10 s (at most 96 atoms) to 35 min (at most 200 atoms, 12 faces) on 16 vCPUs, summing to 48 min.", "r²SCAN relaxation in a fixed cell, 8 runs (spin-polarised, cell with vacuum): from 50 s (56 atoms, 9 k-points, 7 steps) to 9.1 min (112 atoms, 12 k-points, 6 steps) on 16 vCPUs, summing to 36 min.", "r²SCAN relaxation in a fixed cell (280 atoms, 6 k-points, spin-polarised, cell with vacuum, 7 steps): 12 min on 32 vCPUs (Intel Xeon).", "r²SCAN single point, 16 runs (spin-polarised): from 19 s (56 atoms, 9 k-points, cell with vacuum) to 6.4 min (168 atoms, 8 k-points, cell with vacuum) on 16 vCPUs, summing to 41 min.", "r²SCAN single point (280 atoms, 8 k-points, spin-polarised, cell with vacuum): 13 min on 32 vCPUs (Intel Xeon).", "r²SCAN single point with band energies (280 atoms, 8 k-points, bands at 10 k-points, spin-polarised, cell with vacuum): 33 min on 32 vCPUs (Intel Xeon).", "r²SCAN single point with band energies, 4 runs (spin-polarised): from 59 s (56 atoms, 18 k-points, bands at 1 k-point) to 11 min (168 atoms, 10 k-points, bands at 18 k-points, cell with vacuum) on 16 vCPUs, summing to 22 min.", "HSE06 single point with band energies (56 atoms, 12 k-points, bands at 3 k-points, spin-polarised): 82 s on 32 vCPUs (AMD EPYC).", "HSE06 single point, out of memory (168 atoms, 3 k-points, spin-polarised, cell with vacuum): 64 s on 16 vCPUs (AMD EPYC).", "HSE06 single point, 3 runs (spin-polarised, cell with vacuum): from 2.9 min (56 atoms, 9 k-points) to 18 min (112 atoms, 6 k-points) on 16 vCPUs, summing to 28 min.", "Together these used 78 vCPU-hours.", "These runs were for 5 cuts of its faces together."]}}